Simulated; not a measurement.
{"formula": "CaMg14NiO16", "space_group": "P4/mmm", "property": "relaxed structure and formation energy", "method": {"name": "r²SCAN+U (U = 2.4 eV on Ni)", "program": "dft", "known_error": "On oxides and halides with a U in our tests, it missed measured formation enthalpies by 0.03 eV per atom and volumes by 1% on average. Its competing phases and elements may have used any of our builds. Put on one zero, their energies agreed within 0.13 meV per atom in nine of ten, but about one magnetic run in fifty ended in another state."}, "notes": ["A learned potential took the relaxation's first steps, and DFT finished it. No distortion of lower symmetry was looked for, except any that an order of spins or orbitals brings, so the crystal may be unstable against one.", "The hull is built from a list of measured and predicted phases of these elements, in the same method. Most of those were relaxed by a learned potential and then loosely by DFT, which in a few left the potential's cell as it was.", "The energies of the metals with a U, and of O₂, F₂ and Cl₂, each have a shift that is fitted to measured formation enthalpies.", "A label such as Mg1 counts that element's sites, in the structure's order.", "The formation energy is relative to fcc Ca, hcp Mg, Ni's fitted energy and O₂'s fitted energy.", "Our list of phases has no other structure of this formula, so none was compared.", "The relaxed crystal is itself among the listed phases, one from the Materials Project.", "In our tests on oxides of divalent Mn or Ni, the gap in r²SCAN with a U was mostly too narrow, by up to 1.8 eV.", "r²SCAN+U can choose the wrong magnetic order, or give one to a crystal that really has none."], "values": {"formation_energy_eV_per_atom": -2.915, "energy_above_hull_meV_per_atom": 38, "band_gap_eV": 4.24, "density_g_per_cm3": 3.75, "volume_Å3_per_atom": 9.61, "magnetic_order": "antiferromagnetic", "kind_of_order_is_decided_in_this_method": true, "net_moment_μB_per_formula_unit": 0.0, "dimensions_of_bonding": 3, "is_polar": false, "nearest_neighbours_Å": {"Mg–O": 2.0, "Ni–O": 2.11, "Ca–O": 2.13}, "neighbours": {"Ca": "6 O (2 at 2.13 and 4 at 2.24 Å) [CaO₆ octahedron]", "Mg1": "6 O (2 at 2.00, 2 at 2.13 and 2 at 2.14 Å) [MgO₆ octahedron]", "Mg2, Mg3 and Mg4": "6 O at 2.07 to 2.17 Å [MgO₆ octahedron, angles 87 to 94°]", "Ni": "6 O (4 at 2.11 and 2 at 2.13 Å) [NiO₆ octahedron]", "O1": "2 Ca at 2.13 Å and 4 Mg at 2.17 Å", "O2": "4 Mg at 2.11 Å and 2 Ni at 2.13 Å", "O3 and O4": "6 Mg at 2.07 to 2.14 Å", "O5": "5 Mg (1 at 2.00, 2 at 2.14 and 2 at 2.16 Å) and 1 Ca at 2.24 Å", "O6": "5 Mg (2 at 2.09, 2 at 2.13 and 1 at 2.14 Å) and 1 Ni at 2.11 Å"}, "shortest_distances_of_other_pairs_Å": {"Mg–Ni": 2.95, "Mg–Mg": 2.97, "Ca–Mg": 3.05}, "lowest_mixture_of_other_formulas": [{"formula": "MgO", "space_group": "Fm-3m", "share_of_atoms": 0.688, "formation_energy_eV_per_atom": -3.047, "structure_is_from": "the Materials Project"}, {"formula": "Mg3NiO4", "space_group": "Pm-3m", "share_of_atoms": 0.25, "formation_energy_eV_per_atom": -2.607, "structure_is_from": "the Materials Project"}, {"formula": "CaO", "space_group": "Fm-3m", "share_of_atoms": 0.062, "formation_energy_eV_per_atom": -3.293, "structure_is_from": "the Materials Project"}], "energy_above_that_mixture_meV_per_atom": 38}, "structure": {"cell": {"a": 8.487, "c": 4.268}, "sites": [["Ca", "1a", 0, 0, 0], ["Mg", "2f", 0, 0.5, 0], ["Mg", "4j", 0.254, 0.254, 0], ["Mg", "4m", 0.256, 0, 0.5], ["Mg", "4o", 0.2519, 0.5, 0.5], ["Ni", "1c", 0.5, 0.5, 0], ["O", "1b", 0, 0, 0.5], ["O", "1d", 0.5, 0.5, 0.5], ["O", "2e", 0, 0.5, 0.5], ["O", "4k", 0.2505, 0.2505, 0.5], ["O", "4l", 0.264, 0, 0], ["O", "4n", 0.2517, 0.5, 0]], "relaxed_in": "r²SCAN+U (U = 2.4 eV on Ni)", "before_relaxation": {"source": "a calculated one from the Alexandria database", "space_group": "P4/mmm", "cell": {"a": 8.584, "c": 4.317}, "sites": [["Ca", "1a", 0, 0, 0], ["Mg", "2f", 0, 0.5, 0], ["Mg", "4j", 0.2541, 0.2541, 0], ["Mg", "4m", 0.2558, 0, 0.5], ["Mg", "4o", 0.2518, 0.5, 0.5], ["Ni", "1c", 0.5, 0.5, 0], ["O", "1b", 0, 0, 0.5], ["O", "1d", 0.5, 0.5, 0.5], ["O", "2e", 0, 0.5, 0.5], ["O", "4k", 0.2505, 0.2505, 0.5], ["O", "4l", 0.2638, 0, 0], ["O", "4n", 0.2522, 0.5, 0]]}}, "notes_on_the_results": {"notes": ["Through its 6 O, Ca shares edges with 12 Mg, and corners with 2 Ca (Ca–O–Ca 180°) and 4 Mg. Through its 6 O, each Mg shares edges with 0 to 2 Ca, 10 to 12 Mg and 0 to 2 Ni, and corners with 0 to 2 Ca, 2 to 6 Mg (Mg–O–Mg 176 to 180°) and 0 to 2 Ni. Through its 6 O, Ni shares edges with 12 Mg, and corners with 4 Mg and 2 Ni (Ni–O–Ni 180°).", "Occupations of the d shells' natural orbitals, out of 1 for each spin, with U = 2.4 eV on Ni: Ni, majority 1.00 × 4, 0.99 and minority 1.00 × 3, 0.16 × 2.", "Whether the band gap is direct is left open, since the calculated cell, of 64 atoms, is nearly 32 copies of a smaller one, whose bands it folds together."]}, "run_times": {"relaxation_and_ground_state": ["The learned potential PET-OMat, first guess at the structure, which DFT may not use (32 atoms): 8 s on 4 vCPUs (Intel Xeon).", "r²SCAN+U single point, 4 runs (32 atoms): from 13 s (32 k-points, light settings) to 30 s (32 k-points, spin-polarised) on 4 vCPUs (Intel Xeon), summing to 90 s.", "r²SCAN+U single point, 7 runs (spin-polarised): from 9 s (64 atoms, 16 k-points, light settings) to 59 s (64 atoms, 72 k-points) on 16 vCPUs, summing to 2.6 min.", "r²SCAN+U relaxation (32 atoms, 32 k-points, spin-polarised, 4 steps): 16 s on 16 vCPUs (Intel Xeon).", "r²SCAN+U single point with band energies, 2 runs (64 atoms, 72 k-points, spin-polarised): 44 s (bands at 17 k-points) and 63 s (bands at 52 k-points) on 16 vCPUs.", "Together these used 81 vCPU-minutes."]}}